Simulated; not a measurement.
{"series": "The step along [01-1] (that of faces tilted towards (111)) on Mo(211)", "what_changes": "the terraces' width", "about": "These values are gathered from the members' own records, and the series may have further members that aren't given here. A pair of members is compared in the methods that have both. The methods disagree on it if two put it in opposite orders, each by more than any stated margin, and it's otherwise too close to tell if one is within that margin. Signs are counted likewise. A percentage is null where the mean size is within the margin. Agreement between methods doesn't show that they're right.", "quantities": [{"quantity": "the step's energy, in meV/Å", "methods_and_checks": ["Single points in VASP on PBEsol's structures, each stretched to the method's own bulk lattice, at 0 K and with no reconstruction. The slabs are about 18 Å thick, with 0.3 eV of smearing. The method missed our check against 13 measured step energies: r²SCAN+rVV10 was within 20% on Cu, Ag, Pt and Pb, but far off on TiN(111) and Nb(110). Its dipoles were 28% and 76% under two measured ones."], "members": [{"member": "6.3 Å, on (433)", "r²SCAN+rVV10": 71.1, "PBEsol": 69.6, "RPBE": 59.8, "LDA": 72.5}, {"member": "9.0 Å, on (322)", "note": "The thinner slab moves PBEsol's dipole of 0.123 debye by 0.046, so the dipoles are only rough.", "r²SCAN+rVV10": 82.1, "PBEsol": 78.4, "RPBE": 69.6, "LDA": 80.7}, {"member": "11.7 Å, on (855)", "note": "The thinner slab moves PBEsol's dipole of 0.107 debye by 0.043, so the dipoles are only rough.", "r²SCAN+rVV10": 81.9, "PBEsol": 78.5, "RPBE": 69.7, "LDA": 80.4}, {"member": "14.4 Å, on (533)", "note": "A numerical check moves PBEsol's 344 meV by 45 meV, so the values may be off by about as much. The thinner slab moves PBEsol's dipole of 0.109 debye by 0.040, so the dipoles are only rough.", "r²SCAN+rVV10": 81.1, "PBEsol": 77.8, "RPBE": 68.6, "LDA": 79.9}], "agreement": {"margin": 3.0, "all methods": {"on_each_member's_sign": {"agree": 4, "disagree": 0}, "on_each_pair's_order": {"agree": 3, "disagree": 0, "too_close_to_tell": 3}}, "PBEsol against r²SCAN+rVV10": {"on_each_member's_sign": {"agree": 4, "disagree": 0}, "on_each_pair's_order": {"agree": 3, "disagree": 0, "too_close_to_tell": 3}, "mean_difference": -2.97, "mean_absolute_difference_as_percent_of_the_mean_size": 3.8, "mean_absolute_difference_in_changes_between_members_as_percent_of_their_mean_size": 19.8}, "RPBE against r²SCAN+rVV10": {"on_each_member's_sign": {"agree": 4, "disagree": 0}, "on_each_pair's_order": {"agree": 3, "disagree": 0, "too_close_to_tell": 3}, "mean_difference": -12.1, "mean_absolute_difference_as_percent_of_the_mean_size": 15.3, "mean_absolute_difference_in_changes_between_members_as_percent_of_their_mean_size": 11.5}, "LDA against r²SCAN+rVV10": {"on_each_member's_sign": {"agree": 4, "disagree": 0}, "on_each_pair's_order": {"agree": 3, "disagree": 0, "too_close_to_tell": 3}, "mean_difference": -0.675, "mean_absolute_difference_as_percent_of_the_mean_size": 1.7, "mean_absolute_difference_in_changes_between_members_as_percent_of_their_mean_size": 26.3}}}, {"quantity": "the step's dipole, in debye for each period", "methods_and_checks": ["Single points in VASP on PBEsol's structures, each stretched to the method's own bulk lattice, at 0 K and with no reconstruction. The slabs are about 18 Å thick, with 0.3 eV of smearing. The method missed our check against 13 measured step energies: r²SCAN+rVV10 was within 20% on Cu, Ag, Pt and Pb, but far off on TiN(111) and Nb(110). Its dipoles were 28% and 76% under two measured ones."], "members": [{"member": "6.3 Å, on (433)", "r²SCAN+rVV10": 0.123, "PBEsol": 0.122, "RPBE": 0.116, "LDA": 0.121}, {"member": "9.0 Å, on (322)", "note": "The thinner slab moves PBEsol's dipole of 0.123 debye by 0.046, so the dipoles are only rough.", "r²SCAN+rVV10": 0.129, "PBEsol": 0.123, "RPBE": 0.117, "LDA": 0.12}, {"member": "11.7 Å, on (855)", "note": "The thinner slab moves PBEsol's dipole of 0.107 debye by 0.043, so the dipoles are only rough.", "r²SCAN+rVV10": 0.113, "PBEsol": 0.107, "RPBE": 0.102, "LDA": 0.103}, {"member": "14.4 Å, on (533)", "note": "A numerical check moves PBEsol's 344 meV by 45 meV, so the values may be off by about as much. The thinner slab moves PBEsol's dipole of 0.109 debye by 0.040, so the dipoles are only rough.", "r²SCAN+rVV10": 0.114, "PBEsol": 0.109, "RPBE": 0.104, "LDA": 0.105}], "agreement": {"margin": 0.02, "all methods": {"on_each_member's_sign": {"agree": 4, "disagree": 0}, "on_each_pair's_order": {"agree": 0, "disagree": 0, "too_close_to_tell": 6}}, "PBEsol against r²SCAN+rVV10": {"on_each_member's_sign": {"agree": 4, "disagree": 0}, "on_each_pair's_order": {"agree": 0, "disagree": 0, "too_close_to_tell": 6}, "mean_difference": -0.0045, "mean_absolute_difference_as_percent_of_the_mean_size": 3.8, "mean_absolute_difference_in_changes_between_members_as_percent_of_their_mean_size": null}, "RPBE against r²SCAN+rVV10": {"on_each_member's_sign": {"agree": 4, "disagree": 0}, "on_each_pair's_order": {"agree": 0, "disagree": 0, "too_close_to_tell": 6}, "mean_difference": -0.01, "mean_absolute_difference_as_percent_of_the_mean_size": 8.4, "mean_absolute_difference_in_changes_between_members_as_percent_of_their_mean_size": null}, "LDA against r²SCAN+rVV10": {"on_each_member's_sign": {"agree": 4, "disagree": 0}, "on_each_pair's_order": {"agree": 0, "disagree": 0, "too_close_to_tell": 6}, "mean_difference": -0.0075, "mean_absolute_difference_as_percent_of_the_mean_size": 6.3, "mean_absolute_difference_in_changes_between_members_as_percent_of_their_mean_size": null}}}]}